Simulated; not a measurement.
{"formula": "Ti2Bi", "space_group": "Cmcm", "property": "relaxed structure and formation energy", "method": {"name": "r²SCAN", "program": "dft", "known_error": "On compounds other than oxides and halides in our tests, it missed measured formation enthalpies by 0.06 eV per atom and volumes by 1.6% on average. Its competing phases and elements may have used any of our builds. Put on one zero, their energies agreed within 0.13 meV per atom in nine of ten, but about one magnetic run in fifty ended in another state."}, "notes": ["A learned potential took the relaxation's first steps, and DFT finished it. No distortion of lower symmetry was looked for, except any that an order of spins or orbitals brings, so the crystal may be unstable against one.", "The values with spin–orbit coupling rest on a further run, with no atom moved and the spins started along c. All the others leave it out. In our tests on four compounds of Pb, formation energies lay 0.12 eV per atom below measured enthalpies on average without the coupling, and 0.03 below with it.", "The hull is built from a list of measured and predicted phases of these elements, in the same method. Most of those were relaxed by a learned potential and then loosely by DFT, which in a few left the potential's cell as it was.", "In our tests the cohesive energies of 22 transition metals missed by 0.4 eV per atom on average, and a compound carries its elements' errors in proportion.", "Without spin–orbit coupling, which lowers free atoms of Tl, Pb, Bi and Po, the cohesive energy is too high.", "The states at the Fermi level are averaged over about 0.1 eV.", "A label such as Ti1 counts that element's sites, in the structure's order.", "The formation energy is relative to ω-Ti (lower in r²SCAN than its usual form) and rhombohedral Bi.", "r²SCAN can give a metal moments that are too large, or that the real one lacks, and can choose the wrong order."], "caution": "Some of these results are doubtful; see the notes after them.", "structure": {"cell": {"a": 3.725, "b": 13.799, "c": 4.584}, "sites": [["Ti", "4c", 0, 0.0748, 0.25], ["Ti", "4c", 0, 0.7382, 0.25], ["Bi", "4c", 0, 0.399, 0.25]], "relaxed_in": "r²SCAN", "before_relaxation": {"source": "a calculated one from the Open Quantum Materials Database", "space_group": "Cmcm", "cell": {"a": 3.513, "b": 13.932, "c": 4.671}, "sites": [["Ti", "4c", 0, 0.0729, 0.25], ["Ti", "4c", 0, 0.735, 0.25], ["Bi", "4c", 0, 0.3995, 0.25]]}}, "values": {"formation_energy_eV_per_atom": -0.176, "energy_above_hull_meV_per_atom": 72, "cohesive_energy_eV_per_atom": 4.06, "band_gap_eV": 0.0, "states_at_fermi_level_per_eV_per_atom": 0.78, "unenhanced_sommerfeld_coefficient_mJ_per_K2_per_mol_of_atoms": 1.84, "density_g_per_cm3": 8.59, "volume_Å3_per_atom": 19.63, "magnetic_order": "antiferromagnetic", "kind_of_order_is_decided_in_this_method": true, "net_moment_μB_per_formula_unit": 0.0, "formation_energy_with_spin_orbit_eV_per_atom": -0.14, "band_gap_with_spin_orbit_eV": 0.0, "states_at_fermi_level_with_spin_orbit_per_eV_per_atom": 0.77, "dimensions_of_bonding": 3, "is_polar": false, "nearest_neighbours_Å": {"Ti–Bi": 2.9, "Ti–Ti": 2.92}, "neighbours": {"Ti1": "6 Ti (2 at 2.92, 2 at 3.08 and 2 at 3.45 Å) and 6 Bi (4 at 2.98 and 2 at 3.06 Å)", "Ti2": "4 Bi (2 at 2.90 and 2 at 2.97 Å) and 8 Ti (2 at 2.92, 4 at 2.97 and 2 at 3.45 Å)", "Bi": "10 Ti at 2.90 to 3.06 Å"}, "shortest_distances_of_other_pairs_Å": {"Bi–Bi": 3.61}, "lowest_mixture_of_other_formulas": [{"formula": "Ti3Bi", "space_group": "C2/m", "share_of_atoms": 0.571, "formation_energy_eV_per_atom": -0.189, "structure_is_from": "our own calculations"}, {"formula": "Ti5Bi4", "space_group": "I4/m", "share_of_atoms": 0.429, "formation_energy_eV_per_atom": -0.259, "structure_is_from": "Alexandria"}], "energy_above_that_mixture_meV_per_atom": 43}, "notes_on_the_results": {"notes": ["The crystal lies 72 meV per atom above another structure of this formula, one from the Materials Project in space group I4/mmm. That structure has a formation energy of −0.248 eV per atom and 21.6 Å³ per atom, and is listed with 6 atoms in its primitive cell. On its own mesh of k-points, that structure's gap is zero in r²SCAN (a full calculation may find another magnetic order, and a gap that differs by about 1 eV).", "In its magnetic order, a distortion strains the crystal by up to 1.0% and shifts atoms by up to 0.01 Å, which is averaged out in the structure that is given."]}, "run_times": {"relaxation_and_ground_state": ["The learned potential PET-MAD, first guess at the structure, which DFT may not use (6 atoms): 11 s on 4 vCPUs (Intel Xeon).", "r²SCAN single point, 13 runs: from 10 s (6 atoms, 72 k-points, spin-polarised) to 32 s (6 atoms, 288 k-points, spin-polarised, light settings) on 4 vCPUs (Intel Xeon), summing to 5.0 min.", "r²SCAN single point, 15 runs (spin-polarised): from 9 s (12 atoms, 144 k-points, light settings) to 52 s (12 atoms, 480 k-points) on 16 vCPUs, summing to 5.0 min.", "r²SCAN relaxation, 3 runs (spin-polarised): from 30 s (12 atoms, 160 k-points, 6 steps) to 42 s (6 atoms, 320 k-points, 11 steps) on 16 vCPUs (Intel Xeon), summing to 1.8 min.", "r²SCAN single point with band energies (12 atoms, 480 k-points, bands at 272 k-points, spin-polarised): 2.5 min on 16 vCPUs (Intel Xeon).", "r²SCAN single point with density of states (12 atoms, 80 k-points, 640-point k-mesh for the density of states, spin-polarised): 24 s on 16 vCPUs (Intel Xeon).", "r²SCAN+SOC single point with density of states (12 atoms, 80 k-points, 640-point k-mesh for the density of states): 2.9 min on 16 vCPUs (Intel Xeon).", "Together these used 3.7 vCPU-hours."]}}